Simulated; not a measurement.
{"property": "XPS core-level shifts at a defect", "host": "monoclinic HfO₂", "formula": "HfO2", "space_group": "P2_1/c", "defect": "Lu on a site of Hf next to a vacancy of O", "symbol": "Lu_Hf–v_O(-1)", "charge": -1, "series": ["Core-level shifts of Lu in monoclinic HfO₂", "Core-level shifts of the host's atoms around a guest on a site of Hf next to a vacancy of O in monoclinic HfO₂"], "method": "Every value is calculated by DFT, and not measured, in the plane-wave PAW program VASP 6.6.1. The cell has 144 sites, on a lattice from r²SCAN in our DFT code, with one mean-value k-point, a cutoff of 410 eV, a finer grid for the density than usual and the PAW files Hf_sv_GW, Lu and O. The start is the lowest state of this charge in an earlier search of many sites, shapes and spins, in r²SCAN and HSE06. Its relaxation is in the meta-GGA r²SCAN, as a closed shell. That state's bonds, charges and core levels are used to choose at most three atoms, within 5.5 Å of the defect. On that structure, r²SCAN, the screened hybrid HSE06 and the GGA PBEsol give each one's binding energy as the difference of two total energies (ΔSCF), without and with a whole core hole. Its electron leaves the cell, the valence electrons relax, and the atoms and the other core electrons are held. The hole has no spin, and there is no spin–orbit coupling. Such an energy holds a constant of the PAW file, so only its shift is given, from a reference in the same supercell. Our own code aligns each cell with the perfect one by its far atoms' core levels, and takes out the potential of a charged defect's images, as Kumagai and Oba's point charges (Phys. Rev. B 89, 195205) in the crystal's calculated static permittivity. Bader charges are from critic2, with the smooth valence density summed in the whole density's basins, so they can differ from all-electron ones. The warm-ups start from neutral atoms' density, which in a charged cell draws a harmless warning from VASP's mixer (BRMIX).", "definitions": "A positive shift is to a higher binding energy. It's that between two peaks of one sample, with one Fermi level, in the limit of few defects. A defect that moves the Fermi level also moves all the peaks together, which isn't counted. A charged defect's own potential is counted, with no screening by free carriers or by a nearby defect of the other sign. The initial-state part is from the Kohn–Sham core level in the ground state, and the screening part is the rest, which is negative where the electrons screen the hole better than at the reference. The final state is the one that an SCF with a closed shell reached, and there are no satellites, widths or intensities. Few atoms lie beside a dilute defect, so a shift doesn't show that its peak could be seen. A small v is a vacancy.", "lab_check": "This method missed its lab check, whose mark was a mean miss of 25%. On 36 shifts of a host's atom with one or two known bonds changed, r²SCAN's mean miss was 0.63 eV, or 56% of the measured shifts' mean size (59% in HSE06 and 52% in PBEsol). Of the 34 that were measured at 0.3 eV or more, it gave 33 the right sign and 1 almost no shift, but it gave the smaller shift of Si–H in silicon the wrong sign. All are lines of O, C, Si, Ge or As, so no metal's line was checked, and none was measured at a lone defect in a bulk crystal. They are of the same bond at a surface, at an interface or in a film, where its strain, screening and charge differ. Our shift was too large in 13 of the 14 where our defect was charged (mostly O–H), and too small in 15 of the 22 where it was neutral. On 6 shifts between two forms of a guest, mostly in heavily doped or implanted samples, r²SCAN's mean miss was 2.55 eV (89%), with every sign right. Most of that miss is from two shifts in SiO₂ between forms of opposite charge, which it made about 2.5 times too large.", "known_error": "In our tests in r²SCAN, a cell about twice as large moved 35 shifts at 16 charged defects by a mean 0.02 eV (1.5% of their mean size) and at most 0.08, and 12 shifts at 6 neutral ones by a mean 0.04 eV (6%) and at most 0.15, at a deep defect in silicon. A cutoff of 600 eV with harder PAW files for the light elements moved 20 shifts by a mean 0.01 eV (0.7%). Like atoms' core levels in the perfect cells differ by up to 0.04 eV, and mostly by under 0.01, so a shift of under 0.1 eV means little. Searching 61 defects again, with three times the random moves, found a lower state at 7 of their 183 stable charges (4%).", "notes": ["Any electrons in the empty site are counted in its neighbours' Bader charges, and can be shared out unevenly among like atoms, so only their sum is reliable.", "In our tests on a few gas molecules, this PAW file for Hf, with its frozen core, made Hf 4f shifts from the HfO₂ molecule's line about 0.3 eV (19%) larger than all-electron ΔSCF's in PySCF."], "lines": [{"line": "Lu 4d", "atom": "Lu1", "which": "the defect's own Lu", "neighbours_in_r²SCAN": "6 O at 2.14 to 2.29 Å", "Bader_charge_in_r²SCAN_e": 2.09, "against": "the line of Lu_Hf(-1) in the same crystal", "shift_eV": {"r²SCAN": -0.16, "HSE06": -0.16, "PBEsol": -0.14}, "agreement_between_methods": "The three methods agree on the sign. They span 0.02 eV, or 13% of their mean size.", "parts_in_r²SCAN_eV": {"initial_state": 0.1, "screening": -0.26}, "alignment_and_images_included_in_r²SCAN_eV": -0.04, "reference_sites_in_r²SCAN": [{"neighbours": "7 O at 2.14 to 2.33 Å", "Bader_charge_e": 2.2}]}, {"line": "O 1s", "atom": "O3", "which": "the O whose bonds the defect changes most, or one of several such, which is on or near a site of its own, 2.2 Å from the nearest part of the defect", "neighbours_in_r²SCAN": "2 Hf at 2.00 to 2.08 Å and 1 Lu at 2.16 Å", "Bader_charge_in_r²SCAN_e": -1.31, "against": "the line of O on the same kind of site in the perfect crystal", "shift_eV": {"r²SCAN": -0.58, "HSE06": -0.61, "PBEsol": -0.55}, "shift_from_the_mean_line_of_all_its_sites_eV": {"r²SCAN": -0.83, "HSE06": -0.87, "PBEsol": -0.79}, "agreement_between_methods": "The three methods agree on the sign. They span 0.06 eV, or 10% of their mean size.", "parts_in_r²SCAN_eV": {"initial_state": -0.6, "screening": 0.02}, "alignment_and_images_included_in_r²SCAN_eV": -0.29, "reference_sites_in_r²SCAN": [{"share": 0.5, "neighbours": "4 Hf at 2.14 to 2.25 Å", "Bader_charge_e": -1.36, "shift_from_the_mean_eV": 0.24}, {"is_this_atom's": true, "share": 0.5, "neighbours": "3 Hf at 2.04 to 2.14 Å", "Bader_charge_e": -1.3, "shift_from_the_mean_eV": -0.24}]}, {"line": "Hf 4f", "atom": "Hf4", "which": "the Hf whose bonds the defect changes most, or one of several such, which is on or near a site of its own, 2.2 Å from the nearest part of the defect", "neighbours_in_r²SCAN": "6 O at 2.05 to 2.23 Å", "Bader_charge_in_r²SCAN_e": 1.97, "against": "the line of Hf in the perfect crystal", "shift_eV": {"r²SCAN": -0.95, "HSE06": -0.98, "PBEsol": -0.82}, "agreement_between_methods": "The three methods agree on the sign. They span 0.16 eV, or 17% of their mean size.", "parts_in_r²SCAN_eV": {"initial_state": -0.51, "screening": -0.44}, "alignment_and_images_included_in_r²SCAN_eV": -0.29, "reference_sites_in_r²SCAN": [{"neighbours": "7 O at 2.04 to 2.25 Å", "Bader_charge_e": 2.66}]}], "structure_in_r²SCAN": {"shape": "One Lu lies on a 7-fold site of Hf, with 6 O at 2.14 to 2.29 Å. A 4-fold site of O is empty, 2.07 Å from the Lu. The empty site of O is of kind 1 of 2, which has 4 Hf at 2.14 to 2.25 Å in the perfect crystal.", "largest_force_eV_per_Å": 0.02, "triplet_above_the_closed_shell_at_this_structure_and_k_point_eV": 1.6, "nearest_and_most_shifted_atoms": {"columns": "atom, x, y and z (Å from the defect's middle), Bader charge (e), and initial-state shift (eV; Hf 4f, Lu 4d and O 1s) from its own site in the perfect crystal, or for one of the defect's own atoms from its reference", "rows": ["Lu1 0.312 0.710 0.689 +2.09 +0.10", "O2 2.139 -0.358 1.037 -1.31 -0.51", "O3 1.529 2.338 -0.028 -1.31 -0.60", "Hf4 -1.883 -1.825 0.287 +1.97 -0.51", "Hf5 0.753 -2.255 -1.884 +2.44 -0.31", "Hf6 -1.463 0.332 -2.309 +2.38 -0.54", "O7 1.096 1.426 2.685 -1.30 -0.45", "O8 -1.304 1.915 1.748 -1.37 -0.43", "O9 -0.800 -0.854 1.922 -1.37 -0.24", "O10 -0.834 1.813 -0.962 -1.38 -0.31", "O11 -2.640 -1.163 -1.600 -1.32 -0.14", "O12 0.113 -0.774 -3.255 -1.38 -0.08", "O13 -0.808 -3.371 -0.911 -1.37 -0.13", "O14 1.512 -2.919 0.002 -1.31 -0.17", "O15 2.460 -1.152 -1.592 -1.31 -0.14", "O16 -3.073 -0.319 0.999 -1.30 -0.22"]}, "references": {"Lu_Hf(-1)": "One Lu lies on a 7-fold site of Hf, with 7 O at 2.14 to 2.33 Å."}, "primitive_cell_Å": ["5.1136 0.0000 -0.0068", "0.0000 5.1816 0.0000", "-0.8647 0.0000 5.2237"], "supercell_matrix": [[-1, 2, -1], [1, 2, 1], [2, -1, -1]], "nearest_image_Å": 12.4}, "run_times": ["r²SCAN relaxation in VASP, with core levels and a triplet's single point, 2 runs (143 to 144 atoms): 965 to 1,594 s each on 16 vCPUs (AMD EPYC).", "r²SCAN relaxation of the perfect cell in VASP, with core levels (144 atoms): 401 s on 16 vCPUs (AMD EPYC).", "r²SCAN single point in VASP, and its Bader charges in critic2, 3 runs (143 to 144 atoms): 489 to 600 s each on 16 vCPUs (AMD EPYC).", "r²SCAN single points without a core hole and with each, in VASP, from a semilocal warm-up, 4 runs (143 to 144 atoms): 450 to 961 s each on 16 vCPUs (AMD EPYC).", "HSE06 single point without a core hole, in VASP, from a semilocal warm-up, 3 runs (143 to 144 atoms): 1,545 to 2,409 s each on 16 vCPUs (AMD EPYC).", "HSE06 single point with a core hole, in VASP, from a semilocal warm-up, 7 runs (143 to 144 atoms): 1,078 to 3,879 s each on 16 vCPUs (AMD EPYC, Intel Xeon).", "PBEsol single points without a core hole and with each, in VASP, from a semilocal warm-up, 4 runs (143 to 144 atoms): 258 to 1,407 s each on 16 vCPUs (AMD EPYC).", "PBEsol single point without a core hole, in VASP, from a semilocal warm-up (144 atoms): 178 s on 16 vCPUs (AMD EPYC)."]}